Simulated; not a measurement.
{"formula": "Li2CaMnCl6", "space_group": "R3", "property": "relaxed structure and formation energy", "method": {"name": "r²SCAN+U (U = 1.7 eV on Mn)", "program": "dft", "known_error": "On oxides and halides with a U in our tests, it missed measured formation enthalpies by 0.03 eV per atom and volumes by 1% on average. Its competing phases and elements may have used any of our builds. Put on one zero, their energies agreed within 0.13 meV per atom in nine of ten, but about one magnetic run in fifty ended in another state."}, "notes": ["A learned potential took the relaxation's first steps, and DFT finished it. No distortion of lower symmetry was looked for, except any that an order of spins or orbitals brings, so the crystal may be unstable against one.", "The hull is built from a list of measured and predicted phases of these elements, in the same method. Most of those were relaxed by a learned potential and then loosely by DFT, which in a few left the potential's cell as it was.", "The energies of the metals with a U, and of O₂, F₂ and Cl₂, each have a shift that is fitted to measured formation enthalpies.", "A label such as Li1 counts that element's sites, in the structure's order.", "The formation energy is relative to bcc Li, fcc Ca, Mn's fitted energy and Cl₂'s fitted energy.", "Our list of phases has no other structure of this formula, so none was compared.", "In our tests on five chlorides and bromides, the gap in r²SCAN with a U was up to 1.5 eV too narrow.", "r²SCAN+U can choose the wrong magnetic order, or give one to a crystal that really has none."], "caution": "Some of these results are doubtful; see the notes after them.", "structure": {"cell": {"a": 6.51, "c": 17.919}, "sites": [["Li", "3a", 0, 0, 0], ["Li", "3a", 0, 0, 0.4978], ["Ca", "3a", 0, 0, 0.197], ["Mn", "3a", 0, 0, 0.6942], ["Cl", "9b", 0.0105, 0.3435, 0.7638], ["Cl", "9b", 0.0218, 0.7072, 0.6016]], "relaxed_in": "r²SCAN+U (U = 1.7 eV on Mn)", "before_relaxation": {"source": "a calculated one from the Alexandria database", "space_group": "R3", "cell": {"a": 6.553, "c": 18.006}, "sites": [["Li", "3a", 0, 0, 0], ["Li", "3a", 0, 0, 0.499], ["Ca", "3a", 0, 0, 0.1975], ["Mn", "3a", 0, 0, 0.6947], ["Cl", "9b", 0.0122, 0.3415, 0.7639], ["Cl", "9b", 0.0203, 0.7086, 0.6021]]}}, "values": {"formation_energy_eV_per_atom": -2.114, "energy_above_hull_meV_per_atom": 22, "band_gap_eV": 4.91, "gap_is_direct": false, "least_direct_gap_eV": 5.44, "density_g_per_cm3": 2.44, "volume_Å3_per_atom": 21.92, "magnetic_order": "ferromagnetic", "kind_of_order_is_decided_in_this_method": false, "net_moment_μB_per_formula_unit": 5.0, "dimensions_of_bonding": 3, "is_polar": true, "nearest_neighbours_Å": {"Li–Cl": 2.47, "Mn–Cl": 2.53, "Ca–Cl": 2.7}, "neighbours": {"Li1": "6 Cl (3 at 2.47 and 3 at 2.73 Å) [LiCl₆ octahedron, uneven bonds, angles 84 to 99°]", "Li2": "6 Cl (3 at 2.51 and 3 at 2.72 Å) [LiCl₆ octahedron, angles 78 to 99°]", "Ca": "6 Cl (3 at 2.70 and 3 at 2.76 Å) [CaCl₆ octahedron, angles 83 to 99°]", "Mn": "6 Cl (3 at 2.53 and 3 at 2.58 Å) [MnCl₆ octahedron, angles 83 to 98°]", "Cl1": "2 Li at 2.51 and 2.73 Å, 1 Mn at 2.53 Å and 1 Ca at 2.76 Å", "Cl2": "2 Li at 2.47 and 2.72 Å, 1 Mn at 2.58 Å and 1 Ca at 2.70 Å"}, "shortest_distances_of_other_pairs_Å": {"Li–Mn": 3.52, "Li–Ca": 3.53}, "lowest_mixture_of_other_formulas": [{"formula": "Li2MnCl4", "space_group": "Imma", "share_of_atoms": 0.7, "formation_energy_eV_per_atom": -1.883, "structure_is_from": "the Materials Project"}, {"formula": "CaCl2", "space_group": "Pbcn", "share_of_atoms": 0.3, "formation_energy_eV_per_atom": -2.724, "structure_is_from": "the Materials Project"}], "energy_above_that_mixture_meV_per_atom": 22}, "notes_on_the_results": {"notes": ["Another state ties with parallel spins, which are shown by convention.", "The lowest orders that were compared lie within 1 meV per magnetic atom of each other, so in this method the crystal would order only below about 10 K, if at all, unless other pairs of spins couple more strongly.", "Through its 6 Cl, Li1 shares a face with 1 Ca, edges with 3 Mn, and corners with 6 Li (Li–Cl–Li 131 to 137°) and 3 Ca. Through its 6 Cl, Li2 shares a face with 1 Mn, edges with 3 Ca, and corners with 6 Li (Li–Cl–Li 131 to 137°) and 3 Mn. Through its 6 Cl, Ca shares a face with 1 Li, edges with 3 Li, and corners with 3 Li and 6 Mn. Through its 6 Cl, Mn shares a face with 1 Li, edges with 3 Li, and corners with 3 Li and 6 Ca.", "The magnetic order is undecided, since the lowest states are too close to rank with confidence.", "The gap depends on the order: in r²SCAN+U and on the same k-points, another state, with opposed spins and no net moment, has a gap that is 0.06 eV wider.", "Occupations of the d shells' natural orbitals, out of 1 for each spin, with U = 1.7 eV on Mn: Mn, majority 1.00 × 5 and minority 0.09 × 2, 0.02 × 3.", "The band gap runs from the top of the valence bands at a point near k = (0, 0, 0.8) in the majority spin to the bottom of the conduction bands at a point near k = (0.51, −0.42, 0.46) in the other. The least direct gap within one spin lies at Γ. Here k is in the reciprocal axes of the conventional cell."]}, "run_times": {"relaxation_and_ground_state": ["The learned potential PET-OMat, first guess at the structure, which DFT may not use (10 atoms): 8 s on 4 vCPUs (Intel Xeon).", "r²SCAN+U single point, 4 runs (spin-polarised): from 8 s (10 atoms, 50 k-points, light settings) to 15 s (10 atoms, 50 k-points) on 4 vCPUs (Intel Xeon), summing to 45 s.", "r²SCAN+U single point, 4 runs (spin-polarised): from 6 s (20 atoms, 32 k-points, light settings) to 18 s (20 atoms, 108 k-points) on 16 vCPUs, summing to 46 s.", "r²SCAN+U relaxation (10 atoms, 50 k-points, spin-polarised, 5 steps): 6 s on 16 vCPUs (Intel Xeon).", "r²SCAN+U single point with band energies, 3 runs (10 atoms, 6×6×6 k-mesh, spin-polarised): from 13 s (bands at 7 k-points) to 23 s (bands at 70 k-points) on 16 vCPUs (Intel Xeon), summing to 52 s.", "Together these used 31 vCPU-minutes."]}}